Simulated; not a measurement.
{"kind": "a ferroelectric domain wall's energy and its barrier to moving", "material": "ZrO₂", "phase": "the polar orthorhombic phase (Pca2₁), with its long axis a, its polar and spacer layers of oxygen stacked along b, and its polar axis c. Its non-polar parent is taken as the cubic fluorite", "condition": "on its own relaxed lattice", "wall": "180° wall on (110), with the tetragonal pattern reversed and the polar layers in register", "domains": "B is A under the operation (a,b,−c) about a cation's site of the cubic fluorite. The tetragonal pattern is the oxygen columns' alternating shift along a.", "route": "As the wall moves, the threefold oxygens pass through the cations' plane, into the next tetrahedron along c.", "method": "Plane-wave PAW DFT at 0 K, with no applied field and no zero-point energy, in our DFT code, whose builds are named with the runs below. The main method is r²SCAN+rVV10, on whose forces the structures were relaxed. The periodic cell has 180 sites and two walls, and is 55 Å long. Its first two vectors are the single domain's, and its third was free. The two domains were joined at a plane and relaxed, from 1 start. The learned potential PET-MAD then relaxed 15 shaken or shifted copies of one wall, and DFT tried 3 of the other forms that it found. The step is a climbing elastic band of 7 images, on which one wall moves by 3.65 Å to its next like place, everywhere at once. PET-MAD relaxed 4 starting paths, and DFT 1 of them, with steps that the potential proposed. For those starts and steps, a rough term for long-range electric fields was added to the potential. All that was done again in r²SCAN and PBEsol, each from its own relaxed crystal. The values in LDA and HSE06 are single points on the main method's structures, stretched to each one's own lattice, which tend to agree better than separate relaxations would. Our DFT code's energies are on a 4×3×1 k-mesh through Γ, where the relaxations had it shifted, at a cutoff of 540 eV (510 in HSE06). Its search for lower electronic states was on for each of those points, which were closed shells, without spin. A real wall moves far more easily, by small nuclei and with the help of heat.", "numerical_checks": "In a few early wurtzites and PbTiO₃, VASP's wall energies and barriers on the same structures lay within 3% of these. In 19 walls a search three times as wide changed no energy by over 0.1%, and lowered no barrier by over 3.4 mJ/m² (7%). In short cells of 17 wurtzites and PbTiO₃ the RPA's wall energies lay 3 to 14% over r²SCAN's, and its barriers within 9%. In AgI, CuI and CuBr its energies were 25 to 290% higher, and its barriers up to 41%. In nine fluorites its energies lay within 3%, but for the Pbca wall's, which were about 10 mJ/m² (35 to 71%) lower, and its barriers were up to 54% higher. In longer cells GaN's values moved by under 1%, and the energy and barrier of PbTiO₃'s 90° wall by 1.5 and 11%.", "series": ["Domain walls in ZrO₂, on its own relaxed lattice, changing the wall", "The 180° wall on (110), with the tetragonal pattern reversed and the polar layers in register, moving so that the threefold oxygens pass through the cations' plane, into the next tetrahedron along c, in crystals of the fluorite family on their own lattices, changing the crystal"], "lab_check": "No measured wall energy, barrier or binding energy was found for HfO₂ or ZrO₂, so these values are unchecked. Of the first twelve 180° walls calculated in Hf₀.₅Zr₀.₅O₂, the main method's lowest is the one that is locally Pbca, which is the one that has been imaged (PMC8814215). That is a weak test, since earlier calculations agree. A preprint's line scans find more La at two of HfO₂'s walls than in the domains (arXiv:2603.15041), and our mark, set beforehand, was that La paired with a vacancy binds by over 0.05 eV at more than half of the walls. It does so at four of the six that were calculated, one of them by only 0.07 eV, and the other two give no binding, since the vacancy hops. That too is weak, as it tests only a sign, and our rule for telling a hop was settled after those runs.", "wall_energy_mJ_per_m2": {"r²SCAN+rVV10": 156.3, "r²SCAN": 172.3, "PBEsol": 154.2, "LDA": 154.3, "HSE06": 193.9}, "barrier_to_one_step_mJ_per_m2": {"r²SCAN+rVV10": 33.3, "r²SCAN": 38.3, "PBEsol": 38.7, "LDA": 38.0, "HSE06": 44.5}, "agreement": "The methods agree on the sign of the wall's energy, and span 20% of the largest value. The methods agree on the sign of the barrier, and span 25% of the largest value.", "frame": "The wall lies in the xy plane, with the domain A above it and B below, and a step moves it upwards, so that B grows. From the non-polar parent, A's cations are shifted against its anions towards +x, and B's towards −x, and at a 90° wall both towards +z as well. A row is a line of atoms along x.", "in_r²SCAN+rVV10": {"single_domain": {"lattice_Å": {"a": 5.271, "b": 5.06, "c": 5.083}, "change_of_polarisation_as_the_wall_passes_by_Berry_phases_µC_per_cm2": 132.8}, "expansion_across_the_wall_pm": -7, "offset_of_A's_cation_lattice_from_B's_along_x_and_y_pm": [6, 3], "rows_across_the_wall": {"columns": "element, height above the wall (Å), shift along x (Å) from the middle of its four cations in the cubic parent", "rows": ["O -8.2 0.577", "O -8.2 0.005", "O -6.4 0.006", "O -6.4 0.584", "O -4.6 0.599", "O -4.6 0.003", "O -2.7 -0.008", "O -2.7 0.649", "O -0.9 0.859", "O -0.9 0.013", "O 0.9 -0.013", "O 0.9 -0.859", "O 2.7 -0.649", "O 2.7 0.008", "O 4.6 -0.003", "O 4.6 -0.599", "O 6.4 -0.583", "O 6.4 -0.005", "O 8.2 -0.005", "O 8.2 -0.576"]}, "bonds_and_charges": {"about": "An ion's neighbours are the counter-ions within 1.27 times the mean of its three shortest bonds.", "in_a_domain": {"Zr": {"ions_by_number_of_neighbours": {"7": 4}, "shortest_mean_longest_bond_Å": [2.035, 2.16, 2.254], "least_and_most_Bader_charge": [2.69, 2.69]}, "O": {"least_and_most_Bader_charge": [-1.35, -1.34]}}, "within_2.9_Å_of_the_wall": {"Zr": {"ions_by_number_of_neighbours": {"7": 8}, "shortest_mean_longest_bond_Å": [2.025, 2.161, 2.304], "least_and_most_Bader_charge": [2.68, 2.69]}, "O": {"least_and_most_Bader_charge": [-1.35, -1.33]}}, "the_same_at_the_top_of_the_step": {"Zr": {"ions_by_number_of_neighbours": {"6": 1, "7": 5}, "shortest_mean_longest_bond_Å": [2.001, 2.16, 2.359], "least_and_most_Bader_charge": [2.68, 2.69]}, "O": {"least_and_most_Bader_charge": [-1.36, -1.32]}}}, "step": {"wall's_area_in_the_cell_Å2": 37.1, "images'_energies_meV": [0, 20, 77, 72, 76, 59, 76, 47, 0], "share_of_the_step's_dipole_by_formal_charges": [0.0, 0.06, 0.17, 0.25, 0.33, 0.58, 0.84, 0.92, 1.0], "furthest_move": "O, by 1.07 Å", "order": "The cell's 2 moving rows go partly out of step.", "field_that_would_tilt_every_image_below_the_start_to_first_order_MV_per_cm": 4.1}}, "in_r²SCAN": {"lattice_Å": {"a": 5.286, "b": 5.072, "c": 5.097}, "change_of_polarisation_as_the_wall_passes_by_Berry_phases_µC_per_cm2": 135.9}, "in_PBEsol": {"lattice_Å": {"a": 5.256, "b": 5.05, "c": 5.07}, "change_of_polarisation_as_the_wall_passes_by_Berry_phases_µC_per_cm2": 132.6}, "band_edges": {"about": "On the k-mesh, with the potentials lined up in the middles of the domains.", "r²SCAN+rVV10": {"gap_of_a_single_domain_eV": 4.44, "gap_of_the_cell_with_walls_eV": 4.425, "shifts_of_its_valence_and_conduction_edges_eV": [-0.02, -0.04]}, "HSE06": {"gap_of_a_single_domain_eV": 5.567, "gap_of_the_cell_with_walls_eV": 5.552, "shifts_of_its_valence_and_conduction_edges_eV": [-0.03, -0.04]}}, "structure_in_r²SCAN+rVV10": {"about": "The atoms within 5.5 Å of the plane where the domains were joined, in Å.", "cell": [[5.083, 0.0, 0.0], [0.0, 7.307, 0.0], [0.0, -1.357, 54.611]], "atoms": ["Zr -0.035 3.564 -4.353", "Zr -0.018 7.345 -4.480", "O -0.690 5.552 -3.806", "O 1.819 4.630 -4.688", "O 1.246 1.896 -4.649", "O 3.788 1.758 -4.742", "Zr 2.487 5.218 -2.763", "Zr 2.516 1.701 -2.915", "O 1.198 3.444 -2.468", "O 3.744 3.416 -2.659", "O -0.609 8.025 -2.545", "O 1.884 7.054 -3.446", "Zr 0.051 0.068 -0.731", "Zr -0.133 3.875 -0.850", "O -0.317 2.005 -0.073", "O 2.046 1.084 -1.045", "O 1.233 5.647 -1.122", "O 3.779 5.682 -1.027", "Zr 2.669 1.729 0.841", "Zr 2.485 5.535 0.722", "O 1.303 -0.042 1.113", "O 3.839 -0.078 1.019", "O 0.491 4.520 1.037", "O 2.853 3.599 0.064", "Zr 0.020 3.903 2.907", "Zr 0.049 0.386 2.755", "O 0.653 5.857 3.438", "O 3.145 4.886 2.537", "O 1.338 2.160 2.460", "O 3.875 2.188 2.651", "Zr 2.555 5.566 4.472", "Zr 2.571 2.040 4.345", "O 1.291 3.708 4.640", "O 3.831 3.846 4.734", "O 0.718 0.973 4.680", "O 3.227 0.052 3.798"]}, "run_times": ["r²SCAN+rVV10 relaxation of the unit cell in our DFT code, with starts or steps proposed by the learned potential PET-MAD, and its Berry phases (12 atoms): 42 s on 8 vCPUs (AMD EPYC).", "r²SCAN+rVV10 relaxations and elastic bands of a clean wall in our DFT code, with starts or steps proposed by the learned potential PET-MAD (180 atoms): 5,747 s on 16 vCPUs (AMD EPYC).", "r²SCAN+rVV10 single points in our DFT code, with a search for lower electronic states (180 atoms): 990 s on 16 vCPUs (AMD EPYC).", "LDA relaxation of the unit cell in our DFT code, with starts or steps proposed by the learned potential PET-MAD, and its Berry phases (12 atoms): 42 s on 8 vCPUs (AMD EPYC).", "LDA single points in our DFT code, with a search for lower electronic states (180 atoms): 365 s on 16 vCPUs (AMD EPYC).", "HSE06 relaxation of the unit cell in our DFT code, with starts or steps proposed by the learned potential PET-MAD (12 atoms): 51 s on 8 vCPUs (AMD EPYC).", "HSE06 single points in our DFT code, with a search for lower electronic states (180 atoms): 140 s on one H200.", "r²SCAN relaxation of the unit cell in our DFT code, with starts or steps proposed by the learned potential PET-MAD, and its Berry phases (12 atoms): 49 s on 8 vCPUs (AMD EPYC).", "r²SCAN relaxations and elastic bands of a clean wall in our DFT code, with starts or steps proposed by the learned potential PET-MAD (180 atoms): 6,443 s on 16 vCPUs (AMD EPYC).", "r²SCAN elastic band in our DFT code, repeated with more images, with starts or steps proposed by the learned potential PET-MAD (180 atoms): 3,480 s on 16 vCPUs (AMD EPYC).", "r²SCAN single points in our DFT code, with a search for lower electronic states (180 atoms): 1,025 s on 16 vCPUs (Intel Xeon).", "PBEsol relaxation of the unit cell in our DFT code, with starts or steps proposed by the learned potential PET-MAD, and its Berry phases (12 atoms): 51 s on 8 vCPUs (AMD EPYC).", "PBEsol relaxations and elastic bands of a clean wall in our DFT code, with starts or steps proposed by the learned potential PET-MAD (180 atoms): 4,910 s on 16 vCPUs (AMD EPYC).", "PBEsol single points in our DFT code, with a search for lower electronic states (180 atoms): 310 s on 16 vCPUs (AMD EPYC)."]}